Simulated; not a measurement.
{"formula": "Zn5In", "space_group": "Cmmm", "property": "orbital make-up of the electronic states", "method": {"name": "r²SCAN, with Löwdin's projections of the states", "program": "our DFT code", "known_error": "In our tests on 61 crystals, our DFT code and VASP agreed within 0.05 eV on a centre and 1 point on a share nine times in ten, but another choice of orbitals often changes a share by 10 to 60% of itself, and typically moves a centre by 0.1 eV, or by 0.3 for an early metal's d and 0.7 for a metal's p."}, "notes": ["Our DFT code projects the states on free atoms' orbitals, made orthogonal by Löwdin's method, and our own script averages over energy, so counts and shares are approximate.", "A shell's centre is the mean energy of the middle 80% of its filled states, over all its element's atoms, and its marks are the means around their 10% and 90% points. Its count includes its share of the bonds, so a formally empty shell has one too.", "In our tests against measurement (in arXiv:1505.05245 and arXiv:2007.11150), r²SCAN put the d states of Zn and Cd 1.6 to 3.2 eV too high.", "Energies are from the Fermi level, and states are counted down to −17 eV. A shell may have gaps between its marks, so its centre is a mean and needn't be a level. Weight in a distant band can pull a mark far out, and the centre too.", "Densities of states are of both spins, and are converged to about 5%, except beside narrow peaks and in dips. Those at the Fermi level are averaged over about 0.1 eV, so beside a steep edge they take in its tail.", "These states are calculated without spin–orbit coupling, which would split In 5p."], "caution": "Some of these results are doubtful; see the notes after them.", "values": {"filled_shells": {"Zn 3d": {"electrons_per_atom": 10.0, "centre_eV": -7.8, "lower_mark_eV": -8.4, "upper_mark_eV": -7.3}, "In 5s": {"electrons_per_atom": 1.6, "centre_eV": -5.96, "lower_mark_eV": -9.6, "upper_mark_eV": -1.4}, "In 5p": {"electrons_per_atom": 3.3, "centre_eV": -3.97, "lower_mark_eV": -8.3, "upper_mark_eV": -0.8}}, "states_at_the_fermi_level_per_eV_per_atom": 0.3, "mean_states_per_eV_per_atom_in_ranges_from_the_fermi_level": {"−1.5 to 0 eV": 0.31, "−0.3 to 0 eV": 0.3, "0 to 0.3 eV": 0.29, "0 to 1.5 eV": 0.28}, "shares_at_the_fermi_level_percent": {"In 5p": 21, "In 5s": 5, "Zn 3d": 2, "the rest": 72}, "states_at_the_fermi_level_per_eV_per_atom_of_its_element": {"Zn 3d": 0.009, "In 5s": 0.088, "In 5p": 0.39}}, "structure": {"cell": {"a": 4.016, "b": 12.024, "c": 4.038}, "sites": [["Zn", "2a", 0, 0, 0], ["Zn", "4i", 0, 0.324, 0], ["Zn", "4j", 0, 0.1753, 0.5], ["In", "2c", 0.5, 0, 0.5]], "relaxed_in": "r²SCAN", "starting_structure": "a calculated one from the Alexandria database"}, "ground_state": {"method": "r²SCAN", "program": "our DFT code", "energy_above_hull_meV_per_atom": 94, "magnetic_order": "none"}, "notes_on_the_results": {"notes": ["Within 1.5 eV of the Fermi level the density of states, per eV and atom and averaged over about 0.1 eV, is highest (0.33) at the upper end of that range. Within 1.5 eV of the Fermi level it is lowest (0.27) at +0.65 eV.", "The rest of the states lies in shells that aren't named, such as most elements' outer s, or in no orbital, as between the atoms. At the Fermi level it is so large that the named shells are a poor description. Most metals' empty p shells aren't projected on, so their neighbours' counts and shares take in part of that weight."]}, "run_times": {"this_property": ["Our DFT code, r²SCAN single point with density of states (6 atoms, 9×9×9 k-mesh, 4,624-point k-mesh for the density of states): 23 s on 16 vCPUs (Intel Xeon)."]}}